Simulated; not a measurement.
{"formula": "Ba2CuZn3Sn4", "space_group": "P-4m2", "property": "Bader charges", "method": {"name": "r²SCAN, with Bader's analysis of the density", "program": "our DFT code", "known_error": "In our tests on over 100 crystals, our DFT code's and VASP's mean charges of an element differed by 0.01 e in the median, and by about 0.3 e at most, in perchlorates, where our DFT code's match a calculation with all the electrons."}, "notes": ["Sites are numbered by element in the order of the structure's list, and are given only where an element's atoms differ by 0.05 e or more.", "A Bader charge is not an oxidation state: in a salt it's usually smaller, and in an alloy it also counts how the atoms share the space.", "Our own script averages the atoms' charges, and gives any maximum of the density on a bond between two like atoms of a non-metal or metalloid to those atoms.", "Electrons between the atoms, as in an electride, count as an atom's unless the density has a maximum there.", "The values leave out spin–orbit coupling."], "structure": {"cell": {"a": 4.724, "c": 11.214}, "sites": [["Ba", "2g", 0, 0.5, 0.2393], ["Cu", "1a", 0, 0, 0], ["Zn", "1b", 0.5, 0.5, 0], ["Zn", "2g", 0, 0.5, 0.6392], ["Sn", "1c", 0.5, 0.5, 0.5], ["Sn", "1d", 0, 0, 0.5], ["Sn", "2g", 0, 0.5, 0.879]], "relaxed_in": "r²SCAN", "starting_structure": "a calculated one from the Alexandria database"}, "values": {"mean_charges_e": {"Ba": 1.24, "Cu": -0.27, "Zn": -0.12, "Sn": -0.46}, "charges_of_unlike_sites_e": {"Zn1": -0.04, "Zn2": -0.16, "Sn1": -0.38, "Sn2": -0.37, "Sn3": -0.55}, "mean_basin_volumes_Å3": {"Ba": 27.3, "Cu": 18.7, "Zn": 19.4, "Sn": 29.7}}, "ground_state": {"method": "r²SCAN", "program": "our DFT code", "energy_above_hull_meV_per_atom": 38, "magnetic_order": "none"}, "run_times": {"this_property": ["Our DFT code, r²SCAN single point with Bader charges (10 atoms, 384 k-points): 52 s on 4 vCPUs (AMD EPYC)."]}}